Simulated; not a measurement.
{"formula": "Eu2Mg3H10", "space_group": "C2/m", "property": "infrared spectrum", "method": {"name": "r²SCAN, from the harmonic vibrations at Γ and the Born charges, with those charges from Berry phases, and with the electronic permittivity in HSE06", "program": "dft", "known_error": "In our tests of r²SCAN on 200 measured infrared and Raman lines of 41 crystals, half of the frequencies were within 1.6% and nine in ten within 7%, soft ones worst, but no intensity was compared with a measurement; none of those tests was on a magnet."}, "notes": ["By symmetry, the optical modes are 24Ag + 18Bg, seen in Raman spectra alone; and 18Au + 27Bu, seen in infrared spectra alone.", "Only a few kinds of bond are examined in naming a mode's motion, so it may also stretch others.", "The lines are at their harmonic, transverse frequencies, and a negative one is imaginary. Stability away from Γ wasn't calculated. Intensities are areas, averaged over directions and for a mole of the formula as it's written. A relative one has the largest as 100, and is null where symmetry forbids the line. Brackets give the direction of the field that is absorbed. Only the main shares of the kinetic energy are given.", "The remaining notes are on the crystal's structure and ground state.", "The measured crystal that matches it was made under high pressure, and may be only metastable at normal pressure.", "r²SCAN can make the volume of a compound of divalent Eu 5% too small.", "r²SCAN puts europium's filled 4f states too high, so the real gap may be much wider than r²SCAN's.", "r²SCAN can choose the wrong magnetic order, or give one to a crystal that really has none."], "caution": "Some of these results are doubtful; see the notes after them.", "values": {"infrared_active_lines": 45, "strongest_line_cm-1": null, "as_calculated_for_the_unstable_structure": {"strongest_line_cm-1": 613, "its_intensity_km_per_mol": 5517, "total_intensity_km_per_mol": 31236, "highest_polar_longitudinal_frequency_cm-1": 1494, "lines": [{"frequency_cm-1": -239, "symmetry": "Au (∥ b)", "relative_intensity": 0, "raman_active": false, "kinetic_energy": "H 91%"}, {"frequency_cm-1": -151, "symmetry": "Au (∥ b)", "relative_intensity": 28, "raman_active": false, "kinetic_energy": "H 65%, Mg 28%"}, {"frequency_cm-1": -11, "symmetry": "Bg", "relative_intensity": null, "raman_active": true, "kinetic_energy": "Eu 95%"}, {"frequency_cm-1": 26, "symmetry": "Bu (⊥ b)", "relative_intensity": 5, "raman_active": false, "kinetic_energy": "Eu 66%, Mg 20%"}, {"frequency_cm-1": 43, "symmetry": "Bg", "relative_intensity": null, "raman_active": true, "kinetic_energy": "Eu 97%"}, {"frequency_cm-1": 62, "symmetry": "Bu (⊥ b)", "relative_intensity": 1, "raman_active": false, "kinetic_energy": "Eu 88%"}, {"frequency_cm-1": 70, "symmetry": "Ag", "relative_intensity": null, "raman_active": true, "kinetic_energy": "Eu 99%"}, {"frequency_cm-1": 76, "symmetry": "Ag", "relative_intensity": null, "raman_active": true, "kinetic_energy": "Eu 99%"}, {"frequency_cm-1": 83, "symmetry": "Au (∥ b)", "relative_intensity": 0, "raman_active": false, "kinetic_energy": "Eu 90%"}, {"frequency_cm-1": 85, "symmetry": "Ag", "relative_intensity": null, "raman_active": true, "kinetic_energy": "Eu 98%"}, {"frequency_cm-1": 101, "symmetry": "Ag", "relative_intensity": null, "raman_active": true, "kinetic_energy": "Eu 99%"}, {"frequency_cm-1": 111, "symmetry": "Bu (⊥ b)", "relative_intensity": 5, "raman_active": false, "kinetic_energy": "Mg 45%, Eu 44%"}, {"frequency_cm-1": 133, "symmetry": "Bu (⊥ b)", "relative_intensity": 2, "raman_active": false, "kinetic_energy": "Mg 66%, Eu 28%"}, {"frequency_cm-1": 136, "symmetry": "Au (∥ b)", "relative_intensity": 0, "raman_active": false, "kinetic_energy": "Mg 81%"}, {"frequency_cm-1": 149, "symmetry": "Bu (⊥ b)", "relative_intensity": 2, "raman_active": false, "kinetic_energy": "Mg 80%"}, {"frequency_cm-1": 163, "symmetry": "Bg", "relative_intensity": null, "raman_active": true, "kinetic_energy": "Mg 95%"}, {"frequency_cm-1": 204, "symmetry": "Bu (⊥ b)", "relative_intensity": 0, "raman_active": false, "kinetic_energy": "Mg 89%"}, {"frequency_cm-1": 208, "symmetry": "Bg", "relative_intensity": null, "raman_active": true, "kinetic_energy": "Mg 93%"}, {"frequency_cm-1": 215, "symmetry": "Bg", "relative_intensity": null, "raman_active": true, "kinetic_energy": "Mg 92%"}, {"frequency_cm-1": 226, "symmetry": "Ag", "relative_intensity": null, "raman_active": true, "kinetic_energy": "Mg 95%"}, {"frequency_cm-1": 229, "symmetry": "Au (∥ b)", "relative_intensity": 0, "raman_active": false, "kinetic_energy": "Mg 81%"}, {"frequency_cm-1": 252, "symmetry": "Bu (⊥ b)", "relative_intensity": 0, "raman_active": false, "kinetic_energy": "Mg 90%"}, {"frequency_cm-1": 257, "symmetry": "Ag", "relative_intensity": null, "raman_active": true, "kinetic_energy": "Mg 91%"}, {"frequency_cm-1": 259, "symmetry": "Ag", "relative_intensity": null, "raman_active": true, "kinetic_energy": "Mg 96%"}, {"frequency_cm-1": 263, "symmetry": "Bg", "relative_intensity": null, "raman_active": true, "kinetic_energy": "Mg 89%"}, {"frequency_cm-1": 283, "symmetry": "Bu (⊥ b)", "relative_intensity": 1, "raman_active": false, "kinetic_energy": "Mg 94%"}, {"frequency_cm-1": 290, "symmetry": "Au (∥ b)", "relative_intensity": 0, "raman_active": false, "kinetic_energy": "Mg 59%, H 39%"}, {"frequency_cm-1": 297, "symmetry": "Ag", "relative_intensity": null, "raman_active": true, "kinetic_energy": "Mg 97%"}, {"frequency_cm-1": 372, "symmetry": "Bu (⊥ b)", "relative_intensity": 13, "raman_active": false, "kinetic_energy": "H 67%, Mg 31%"}, {"frequency_cm-1": 419, "symmetry": "Bg", "relative_intensity": null, "raman_active": true, "kinetic_energy": "H 93%"}, {"frequency_cm-1": 426, "symmetry": "Ag", "relative_intensity": null, "raman_active": true, "kinetic_energy": "Mg 86%"}, {"frequency_cm-1": 486, "symmetry": "Ag", "relative_intensity": null, "raman_active": true, "kinetic_energy": "H 81%, Mg 19%"}, {"frequency_cm-1": 490, "symmetry": "Au (∥ b)", "relative_intensity": 68, "raman_active": false, "kinetic_energy": "H 85%"}, {"frequency_cm-1": 498, "symmetry": "Bg", "relative_intensity": null, "raman_active": true, "kinetic_energy": "H 85%"}, {"frequency_cm-1": 509, "symmetry": "Bu (⊥ b)", "relative_intensity": 60, "raman_active": false, "kinetic_energy": "H 89%"}, {"frequency_cm-1": 579, "symmetry": "Bu (⊥ b)", "relative_intensity": 59, "raman_active": false, "kinetic_energy": "H 96%"}, {"frequency_cm-1": 603, "symmetry": "Ag", "relative_intensity": null, "raman_active": true, "kinetic_energy": "H 98%"}, {"frequency_cm-1": 613, "symmetry": "Bu (⊥ b)", "relative_intensity": 100, "raman_active": false, "kinetic_energy": "H 95%"}, {"frequency_cm-1": 631, "symmetry": "Bu (⊥ b)", "relative_intensity": 3, "raman_active": false, "kinetic_energy": "H 98%"}, {"frequency_cm-1": 653, "symmetry": "Au (∥ b)", "relative_intensity": 0, "raman_active": false, "kinetic_energy": "H 100%"}, {"frequency_cm-1": 668, "symmetry": "Ag", "relative_intensity": null, "raman_active": true, "kinetic_energy": "H 100%"}, {"frequency_cm-1": 681, "symmetry": "Ag", "relative_intensity": null, "raman_active": true, "kinetic_energy": "H 99%"}, {"frequency_cm-1": 689, "symmetry": "Bg", "relative_intensity": null, "raman_active": true, "kinetic_energy": "H 99%"}, {"frequency_cm-1": 696, "symmetry": "Au (∥ b)", "relative_intensity": 9, "raman_active": false, "kinetic_energy": "H 100%"}, {"frequency_cm-1": 720, "symmetry": "Bg", "relative_intensity": null, "raman_active": true, "kinetic_energy": "H 99%"}, {"frequency_cm-1": 722, "symmetry": "Bu (⊥ b)", "relative_intensity": 31, "raman_active": false, "kinetic_energy": "H 98%"}, {"frequency_cm-1": 723, "symmetry": "Au (∥ b)", "relative_intensity": 2, "raman_active": false, "kinetic_energy": "H 100%"}, {"frequency_cm-1": 746, "symmetry": "Bg", "relative_intensity": null, "raman_active": true, "kinetic_energy": "H 100%"}, {"frequency_cm-1": 784, "symmetry": "Bu (⊥ b)", "relative_intensity": 0, "raman_active": false, "kinetic_energy": "H 99%"}, {"frequency_cm-1": 806, "symmetry": "Ag", "relative_intensity": null, "raman_active": true, "kinetic_energy": "H 99%"}, {"frequency_cm-1": 820, "symmetry": "Ag", "relative_intensity": null, "raman_active": true, "kinetic_energy": "H 99%"}, {"frequency_cm-1": 825, "symmetry": "Bg", "relative_intensity": null, "raman_active": true, "kinetic_energy": "H 99%"}, {"frequency_cm-1": 834, "symmetry": "Au (∥ b)", "relative_intensity": 44, "raman_active": false, "kinetic_energy": "H 97%"}, {"frequency_cm-1": 846, "symmetry": "Bu (⊥ b)", "relative_intensity": 1, "raman_active": false, "kinetic_energy": "H 99%"}, {"frequency_cm-1": 861, "symmetry": "Au (∥ b)", "relative_intensity": 0, "raman_active": false, "kinetic_energy": "H 98%", "motion": "stretches Mg–H"}, {"frequency_cm-1": 863, "symmetry": "Bu (⊥ b)", "relative_intensity": 2, "raman_active": false, "kinetic_energy": "H 98%"}, {"frequency_cm-1": 874, "symmetry": "Au (∥ b)", "relative_intensity": 9, "raman_active": false, "kinetic_energy": "H 99%"}, {"frequency_cm-1": 882, "symmetry": "Bg", "relative_intensity": null, "raman_active": true, "kinetic_energy": "H 97%"}, {"frequency_cm-1": 904, "symmetry": "Bu (⊥ b)", "relative_intensity": 4, "raman_active": false, "kinetic_energy": "H 99%"}, {"frequency_cm-1": 939, "symmetry": "Ag", "relative_intensity": null, "raman_active": true, "kinetic_energy": "H 99%"}, {"frequency_cm-1": 1004, "symmetry": "Bg", "relative_intensity": null, "raman_active": true, "kinetic_energy": "H 100%", "motion": "stretches Mg–H"}, {"frequency_cm-1": 1008, "symmetry": "Bu (⊥ b)", "relative_intensity": 0, "raman_active": false, "kinetic_energy": "H 99%", "motion": "stretches Mg–H"}, {"frequency_cm-1": 1011, "symmetry": "Ag", "relative_intensity": null, "raman_active": true, "kinetic_energy": "H 99%", "motion": "stretches Mg–H"}, {"frequency_cm-1": 1024, "symmetry": "Bu (⊥ b)", "relative_intensity": 15, "raman_active": false, "kinetic_energy": "H 97%", "motion": "stretches Mg–H"}, {"frequency_cm-1": 1053, "symmetry": "Bg", "relative_intensity": null, "raman_active": true, "kinetic_energy": "H 100%", "motion": "stretches Mg–H"}, {"frequency_cm-1": 1078, "symmetry": "Au (∥ b)", "relative_intensity": 15, "raman_active": false, "kinetic_energy": "H 96%", "motion": "stretches Mg–H"}, {"frequency_cm-1": 1097, "symmetry": "Bu (⊥ b)", "relative_intensity": 6, "raman_active": false, "kinetic_energy": "H 98%", "motion": "stretches Mg–H"}, {"frequency_cm-1": 1104, "symmetry": "Ag", "relative_intensity": null, "raman_active": true, "kinetic_energy": "H 100%", "motion": "stretches Mg–H"}, {"frequency_cm-1": 1137, "symmetry": "Bu (⊥ b)", "relative_intensity": 4, "raman_active": false, "kinetic_energy": "H 100%", "motion": "stretches Mg–H"}, {"frequency_cm-1": 1144, "symmetry": "Ag", "relative_intensity": null, "raman_active": true, "kinetic_energy": "H 99%", "motion": "stretches Mg–H"}, {"frequency_cm-1": 1193, "symmetry": "Au (∥ b)", "relative_intensity": 13, "raman_active": false, "kinetic_energy": "H 99%", "motion": "stretches Mg–H"}, {"frequency_cm-1": 1198, "symmetry": "Ag", "relative_intensity": null, "raman_active": true, "kinetic_energy": "H 99%", "motion": "stretches Mg–H"}, {"frequency_cm-1": 1215, "symmetry": "Bg", "relative_intensity": null, "raman_active": true, "kinetic_energy": "H 99%", "motion": "stretches Mg–H"}, {"frequency_cm-1": 1216, "symmetry": "Au (∥ b)", "relative_intensity": 0, "raman_active": false, "kinetic_energy": "H 99%", "motion": "stretches Mg–H"}, {"frequency_cm-1": 1251, "symmetry": "Bu (⊥ b)", "relative_intensity": 10, "raman_active": false, "kinetic_energy": "H 99%", "motion": "stretches Mg–H"}, {"frequency_cm-1": 1259, "symmetry": "Bg", "relative_intensity": null, "raman_active": true, "kinetic_energy": "H 99%", "motion": "stretches Mg–H"}, {"frequency_cm-1": 1274, "symmetry": "Ag", "relative_intensity": null, "raman_active": true, "kinetic_energy": "H 99%", "motion": "stretches Mg–H"}, {"frequency_cm-1": 1308, "symmetry": "Au (∥ b)", "relative_intensity": 0, "raman_active": false, "kinetic_energy": "H 100%", "motion": "stretches Mg–H"}, {"frequency_cm-1": 1312, "symmetry": "Bu (⊥ b)", "relative_intensity": 21, "raman_active": false, "kinetic_energy": "H 99%", "motion": "stretches Mg–H"}, {"frequency_cm-1": 1339, "symmetry": "Bg", "relative_intensity": null, "raman_active": true, "kinetic_energy": "H 99%", "motion": "stretches Mg–H"}, {"frequency_cm-1": 1364, "symmetry": "Bu (⊥ b)", "relative_intensity": 13, "raman_active": false, "kinetic_energy": "H 99%", "motion": "stretches Mg–H"}, {"frequency_cm-1": 1379, "symmetry": "Ag", "relative_intensity": null, "raman_active": true, "kinetic_energy": "H 99%", "motion": "stretches Mg–H"}, {"frequency_cm-1": 1413, "symmetry": "Au (∥ b)", "relative_intensity": 6, "raman_active": false, "kinetic_energy": "H 99%", "motion": "stretches Mg–H"}, {"frequency_cm-1": 1418, "symmetry": "Bu (⊥ b)", "relative_intensity": 9, "raman_active": false, "kinetic_energy": "H 99%", "motion": "stretches Mg–H"}, {"frequency_cm-1": 1441, "symmetry": "Ag", "relative_intensity": null, "raman_active": true, "kinetic_energy": "H 99%", "motion": "stretches Mg–H"}, {"frequency_cm-1": 1490, "symmetry": "Bu (⊥ b)", "relative_intensity": 1, "raman_active": false, "kinetic_energy": "H 100%", "motion": "stretches Mg–H"}, {"frequency_cm-1": 1592, "symmetry": "Ag", "relative_intensity": null, "raman_active": true, "kinetic_energy": "H 99%", "motion": "stretches Mg–H"}]}}, "structure": {"cell": {"a": 17.378, "b": 5.62, "c": 7.246, "beta": 110.93}, "sites": [["Eu", "4i", 0.1165, 0, 0.722], ["Eu", "4i", 0.2231, 0, 0.3186], ["Mg", "4g", 0, 0.2415, 0], ["Mg", "4i", 0.3245, 0, 0.9755], ["Mg", "4i", 0.4248, 0, 0.5524], ["H", "4e", 0.25, 0.25, 0], ["H", "4h", 0, 0.2642, 0.5], ["H", "4i", 0.0118, 0, 0.1919], ["H", "4i", 0.2598, 0, 0.7019], ["H", "4i", 0.3638, 0, 0.2579], ["H", "4i", 0.4808, 0, 0.823], ["H", "8j", 0.1151, 0.2244, 0.0337], ["H", "8j", 0.1542, 0.2526, 0.4817]], "relaxed_in": "r²SCAN", "starting_structure": "a calculated one from the Materials Project"}, "ground_state": {"method": "r²SCAN", "program": "dft", "energy_above_hull_meV_per_atom": 14, "magnetic_order": "ferromagnetic"}, "notes_on_the_results": {"notes": ["Those differ slightly, which adds to the error of any difference between the runs, and can by itself fail a check.", "The field's k-mesh was a little too coarse. So HSE06's response is corrected by half of the change that PBEsol+U shows from that mesh to a converged one, since HSE06's electronic permittivity changed by about that share in our tests. Uncorrected, the mean electronic permittivity is 4.58. In our tests HSE06's electronic permittivity was 5% below the measured one in MnO, but 20 and 51% above it in two compounds of Eu.", "No line or strength counts as a value, since the structure is unstable.", "The Born charges, as means over directions and each element's atoms, are 2.29 for Eu, 1.83 for Mg and −1.01 for H.", "An imaginary frequency means that in r²SCAN the crystal would distort along that vibration. Moving the atoms along the vibration at 239i cm⁻¹ would lower the space group to C2."]}, "run_times": {"this_property": ["r²SCAN finite-difference Γ-point phonons with their ground state (30 atoms, 135 k-points, spin-polarised): 28 min on 16 vCPUs (AMD EPYC).", "r²SCAN single point with Berry-phase polarisation, 54 runs (30 atoms, 245 k-points, spin-polarised): 29 s to 2.0 min each on 16 vCPUs (AMD EPYC), summing to 64 min.", "HSE06 single point (30 atoms, 24 k-points, spin-polarised): 39 s on 16 vCPUs (AMD EPYC).", "HSE06 DFPT permittivity and Born charges with their ground state (30 atoms, 24 k-points, spin-polarised): 46 min on 32 vCPUs (AMD EPYC).", "PBEsol+U single point (30 atoms, 36 k-points, spin-polarised): 16 s on 4 vCPUs (AMD EPYC).", "PBEsol+U single point (30 atoms, 135 k-points, spin-polarised): 13 s on 16 vCPUs (AMD EPYC).", "PBEsol+U single point with band energies, 3 runs (30 atoms, 135 k-points, spin-polarised): from 14 s (bands at 29 k-points) to 23 s (bands at 68 k-points) on 16 vCPUs (AMD EPYC), summing to 52 s.", "PBEsol+U DFPT permittivity and Born charges with their ground state (30 atoms, 24 k-points, spin-polarised): 69 s on 16 vCPUs (AMD EPYC).", "PBEsol+U DFPT permittivity and Born charges with their ground state (30 atoms, 48 k-points, further k-points of its own for the field's response, spin-polarised): 83 s on 16 vCPUs (AMD EPYC).", "Together these used 50 vCPU-hours."]}}